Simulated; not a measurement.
{"formula": "Y3Co2Al5", "space_group": "P4/mbm", "property": "Bader charges", "method": {"name": "r²SCAN, with Bader's analysis of the density", "program": "our DFT code", "known_error": "In our tests on over 100 crystals, our DFT code's and VASP's mean charges of an element differed by 0.01 e in the median, and by about 0.3 e at most, in perchlorates, where our DFT code's match a calculation with all the electrons."}, "notes": ["Sites are numbered by element in the order of the structure's list, and are given only where an element's atoms differ by 0.05 e or more.", "A Bader charge is not an oxidation state: in a salt it's usually smaller, and in an alloy it also counts how the atoms share the space.", "Our own script averages the atoms' charges, and gives any maximum of the density on a bond between two like atoms of a non-metal or metalloid to those atoms.", "Electrons between the atoms, as in an electride, count as an atom's unless the density has a maximum there.", "The remaining notes are on the crystal's structure and ground state.", "r²SCAN puts the magnetic metals Cr, Fe and Co too low in energy beside many of their compounds, so one that has been made can seem unstable, most of all where that element is among its competing phases.", "r²SCAN can give a metal moments that are too large, or that the real one lacks, and can choose the wrong order."], "values": {"mean_charges_e": {"Y": 1.5, "Co": -2.61, "Al": 0.15}, "charges_of_unlike_sites_e": {"Y1": 1.38, "Y2": 1.55, "Al1": 0.8, "Al2": -0.02}, "mean_basin_volumes_Å3": {"Y": 16.2, "Co": 24.3, "Al": 17.7}}, "structure": {"cell": {"a": 9.589, "c": 4.039}, "sites": [["Y", "2a", 0, 0, 0], ["Y", "4g", 0.1767, 0.6767, 0], ["Co", "4g", 0.3842, 0.8842, 0], ["Al", "2c", 0, 0.5, 0.5], ["Al", "8j", 0.0684, 0.2313, 0.5]], "relaxed_in": "r²SCAN", "starting_structure": "a guess, made by putting other elements into another crystal's structure, and relaxing or resizing it with learned potentials"}, "ground_state": {"method": "r²SCAN", "program": "our DFT code", "energy_above_hull_meV_per_atom": 11, "magnetic_order": "antiferromagnetic"}, "run_times": {"this_property": ["Our DFT code, r²SCAN single point with Bader charges (20 atoms, 252 k-points, spin-polarised): 92 s on 16 vCPUs (AMD EPYC)."]}}